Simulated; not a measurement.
{"property": "core-level binding energies and their shifts (XPS)", "surface": "bare Si(100), with buckled dimers (p(2×2))", "species": "SF4 (sulfur tetrafluoride), adsorbed whole. Its S is bonded to 2 Si of the surface.", "structure_from": "r²SCAN+rVV10 in our DFT code relaxed it, after a search with a learned potential. It's the lowest structure found in which the adsorbate stays whole, but the search also met a lower product of a reaction. In that functional it lies at -0.82 eV from the clean slab and the free adsorbate.", "series": ["Core levels after adsorption of fluorinating gases on bare Si(100), with buckled dimers (p(2×2)), changing the gas", "Core levels after adsorption of compounds of S on bare Si(100), with buckled dimers (p(2×2)), changing the ligands", "Core levels after adsorption of the compounds MF4 on bare Si(100), with buckled dimers (p(2×2)), changing the central atom M", "Core levels after adsorption of SF4 on Si(100), changing how the surface is ended"], "slab": "The slab was cut from the bulk crystal, with 7 atomic layers and an H-capped back. The lowest 2 layers and their H are held. Here its cell has 56 Si, 16 H, S and 4 F in all, on 1.18 nm², which makes 0.85 of the added species per nm². The p(2×2) buckling stands in for the real face's closely related c(4×2).", "definition": "A binding energy is the energy that takes one electron out of that atom's core shell, with the other electrons relaxed and the nuclei held, as in the main line of an X-ray photoelectron spectrum (XPS). It counts from the clean face's vacuum level, with the substrate's own lines held where they are on the clean face, as spectra are aligned in practice. A measured spectrum counts from the sample's Fermi level, and so lies several eV lower, so it's the distances between the lines here, the substrate's included, that compare with one. A shift is this line less the other, so that a positive one is a higher binding energy. Its initial-state part is the change in the depth of the shell's Kohn–Sham level without a hole, and its final-state part is the rest, which is negative where the hole is better screened. Satellites, multiplets and vibrations are left out.", "method": "Plane-wave PAW DFT in VASP 6.6.1, in r²SCAN, HSE06 and PBEsol, all on that one structure, with a cutoff of 450 eV, real-space projectors, Gaussian smearing of 0.05 eV, a shifted 2×2 mesh, and the Coulomb kernel cut off across the vacuum. The PAW files are Si_GW, H, S_GW and F. Each energy is the difference of two self-consistent total energies, with and without the hole (ΔSCF). The hole is spherical and has no spin, and the rest of the core is frozen. The runs have no spin. The electron leaves the slab. Our own classical correction turns the thin slab, with a hole in every cell, into a thick solid with one hole. It treats the hole as a charge in a layered dielectric (after Komsa and Pasquarello, Phys. Rev. Lett. 110, 095505, 2013), whose permittivity is the slab's own answer to a field in r²SCAN. With a hole the bands' fillings are held, with few or no empty bands, so VASP's warnings of too few bands and of their order are expected. The energy is minimised until a step gains under 3 meV, or for at most 16 steps (twice, if those still gain over 30), in PBEsol from the ground state's orbitals, and then in each other functional from the last one's. That aims at the state which grows out of the ground state, though where the hole pulls an empty level down, electrons can drift into it. HSE06 took one point of that mesh, plus r²SCAN's change from there to the whole mesh. Charges are Bader's, from critic2, and count the hole's own. They're only a rough guide to a shift, since a hole makes its atom's basin swell, and the border between two atoms of one element moves easily. So a species' gain of Bader electrons overstates what the hole draws from the slab, most of all where its atom is bonded to the surface. A bond here is a distance within about 0.4 Å of the sum of two covalent radii.", "scale": "The calculation gives only differences, so each functional is made to match one measured line of each element, which no shift depends on: S 2p3/2 at 170.2 eV in H2S gas (as given by Jolly, 1980); F 1s at 694.31 eV in HF gas (as given by Beach, 1985); Si 2p3/2 at 107.1 eV in SiH4 gas (our estimate from the 107.3 eV that Ozaki et al., 2016 give for Si 2p, which we take for the doublet's centre).", "known_errors": "Our lab check was on bare and ended faces of Si, Ge, diamond and SiC, small organic molecules on Si and Ge, and bare III–V faces. r²SCAN missed 31 measured shifts between two lines of one element in one sample by 0.12 eV on average, or 25% of their mean size (HSE06 by 0.12 eV and PBEsol by 0.14 eV), and by 0.6 at most, and had the right sign in 24 of the 25 of 0.2 eV or more. It missed 6 distances between lines of unlike elements by 0.17 eV on average, or 0.06% (HSE06 by 0.16 eV and PBEsol by 0.24 eV), and by 0.3 at most. In a change of those from one species or surface to another it missed by 0.23 eV, or 25% of the changes' mean size. That met our own marks. It had no case like this one, with such a species on this sort of substrate, so these values' errors may be larger. On the molecules by which we chose the PAW files, r²SCAN's shifts differed on average from those of all-electron PySCF, whose whole core relaxes, by 0.29 eV for S (6%; 6 molecules; 0.05 eV in the final-state part alone), 0.03 eV for F (3%; 8 molecules; 0.01 eV in the final-state part alone) and 0.18 eV for Si (7%; 6 molecules; 0.11 eV in the final-state part alone). In tests on a few insulators and semiconductors, a line moved by 0.03 eV on average and 0.16 at most with the holes twice as far apart, at the same coverage (21 holes, in PBEsol); by 0.03 eV on average and 0.10 at most with a thicker slab (9 holes, in PBEsol); by 0.01 eV on average and 0.08 at most with a finer k-mesh (15 holes, in PBEsol); by 0.03 eV on average and 0.13 at most with a cutoff of 600 eV and exact projectors (9 holes, in r²SCAN). No shift of a surface species from a free molecule was checked against measurements, and such a one also has the error of the face's vacuum level. The lines are for this coverage, and include the field of the species in the other cells. In three PBEsol tests outside metals, a quarter of the coverage moved a line by 0.14 to 0.37 eV, or 14 to 27% of the species' change to the vacuum level. A line also depends on its structure: bonds 0.02 Å shorter moved one molecule's Hf 4f by 0.22 eV.", "substrate": {"about": "Its own lines are of a hole on one atom near the clean slab's middle, which is only 4 Å under its outermost atoms, moved by their initial-state shifts to the mean of that element's atoms there.", "binding_energy_eV": {"Si 2p3/2": {"r²SCAN": 104.24, "HSE06": 104.29, "PBEsol": 104.34}}, "standard_deviation_of_those_atoms'_levels_in_r²SCAN_eV": {"Si": 0.17}, "electronic_permittivity_in_the_slab's_middle_in_r²SCAN": 12.8, "change_of_the_vacuum_level_from_the_clean_face's_in_r²SCAN_eV": 0.66}, "lines": [{"line": "S 2p3/2", "atom": "S1", "which_is": "S in SF4, bonded to 4 F, and to 2 Si of the surface", "atoms_like_it_with_itself": 1, "bond_lengths_ang": {"F": [1.62, 1.62, 1.68, 1.68], "surface Si": [2.32, 2.36]}, "height_over_the_clean_face's_outermost_heavy_atom_ang": 1.6, "doubt": "Its energy was slow to settle, probably as electrons drifted into a level that the hole pulls down. So every functional's value may include some or all of that transfer, and a measured line may be split, or lie higher. ", "binding_energy_eV": {"r²SCAN": 172.21, "HSE06": 172.47, "PBEsol": 171.9}, "shifts": [{"from": "free SF4's S bonded to 4 F", "eV": {"r²SCAN": -5.2, "HSE06": -5.29, "PBEsol": -5.14}, "initial-state_part_in_r²SCAN_eV": -1.13, "final-state_part_in_r²SCAN_eV": -4.07}], "in_r²SCAN": {"bader_charge_without_and_with_the_hole_e": [1.65, 1.17], "species'_gain_of_bader_electrons_with_the_hole": 0.66, "correction_for_the_hole's_images_already_included_eV": 2.43}}, {"line": "F 1s", "atom": "F2", "which_is": "F in SF4, bonded to S", "atoms_like_it_with_itself": 4, "bond_lengths_ang": {"S": [1.68]}, "height_over_the_clean_face's_outermost_heavy_atom_ang": 1.6, "binding_energy_eV": {"r²SCAN": 689.74, "HSE06": 689.6, "PBEsol": 689.67}, "shifts": [{"from": "free SF4's F bonded to S (the mean of 4 such atoms, at 693.94 eV in r²SCAN, which lie from 692.80 to 695.08)", "eV": {"r²SCAN": -4.2, "HSE06": -4.32, "PBEsol": -4.22}, "initial-state_part_in_r²SCAN_eV": -1.29, "final-state_part_in_r²SCAN_eV": -2.91}], "in_r²SCAN": {"bader_charge_without_and_with_the_hole_e": [-0.67, 0.01], "species'_gain_of_bader_electrons_with_the_hole": 0.37, "range_of_the_like_atoms'_initial-state_shifts_from_this_one_eV": [0.0, 0.1], "correction_for_the_hole's_images_already_included_eV": 2.56}}, {"line": "Si 2p3/2", "atom": "Si3", "which_is": "surface Si bonded to 3 Si, and to S of the species", "atoms_like_it_with_itself": 2, "bond_lengths_ang": {"Si": [2.35, 2.35, 2.38], "species S": [2.36]}, "height_over_the_clean_face's_outermost_heavy_atom_ang": -0.4, "binding_energy_eV": {"r²SCAN": 104.22, "HSE06": 104.33, "PBEsol": 104.32}, "shifts": [{"from": "the substrate's own line", "eV": {"r²SCAN": -0.03, "HSE06": 0.04, "PBEsol": -0.02}, "initial-state_part_in_r²SCAN_eV": 0.07, "final-state_part_in_r²SCAN_eV": -0.1}], "in_r²SCAN": {"bader_charge_without_and_with_the_hole_e": [0.3, -0.93], "range_of_the_like_atoms'_initial-state_shifts_from_this_one_eV": [0.0, 0.12], "correction_for_the_hole's_images_already_included_eV": 2.32}}], "agreement_of_the_functionals": {"shifts_whose_sign_they_agree_on": 2, "shifts_whose_sign_they_disagree_on": 0, "other_shifts_within_0.1_eV_of_zero_in_one_or_more": 1, "their_mean_span": "0.11 eV, or 3% of the shifts' mean size"}, "clean_face's_top_atoms'_binding_energies_in_r²SCAN_eV": ["Si bonded to 3 Si, 0.0 Å deep: 103.74", "Si bonded to 4 Si, 1.5 Å deep: 104.27", "Si bonded to 3 Si, 0.7 Å deep: 104.46"], "structure": {"about": "In Å, with z along the outward normal. The atoms with lines are numbered, and the rest of the species and the slab's nearest atoms follow.", "cell_ang": [[10.872, 0.0, 0.0], [0.0, 10.872, 0.0], [0.0, 0.0, 22.0]], "atoms": ["S1 0.00 0.00 0.00", "F2 -1.18 -1.20 0.05", "Si3 -0.86 0.86 -2.02", "F 0.81 -0.81 1.16", "F -0.79 0.79 1.18", "F 1.19 1.18 0.04", "Si 0.82 -0.82 -2.01", "Si 0.15 2.72 -3.03", "Si -2.72 -0.16 -3.03", "Si 1.80 3.66 -1.60", "Si -3.67 -1.80 -1.60", "Si -2.12 -3.39 -2.28", "Si 3.39 2.12 -2.28", "Si -1.36 -1.35 -4.55", "Si 1.35 1.35 -4.55"]}, "run_times": ["the ground state of a slab in VASP, in PBEsol and then r²SCAN, with its answer to a field (77 atoms): 583 s on 16 vCPUs (Intel Xeon).", "the ground state of a slab in VASP, in PBEsol and then r²SCAN and then HSE06 (77 atoms): 429 s on 16 vCPUs (AMD EPYC).", "a core hole of a slab in VASP, in PBEsol and then r²SCAN, 3 runs (77 atoms): 228 to 373 s each on 16 vCPUs (AMD EPYC, Intel Xeon).", "a core hole of a slab in VASP, in PBEsol and then r²SCAN and then HSE06, 3 runs (77 atoms): 297 to 492 s each on 16 vCPUs (AMD EPYC)."]}